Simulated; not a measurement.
{"formula": "Rb6CaI8", "space_group": "R-3", "property": "relaxed structure and formation energy", "method": {"name": "r²SCAN+rVV10", "program": "our DFT code"}, "notes": ["A learned potential took the relaxation's first steps, and DFT finished it. No distortion of lower symmetry was looked for, except any that an order of spins or orbitals brings, so the crystal may be unstable against one.", "The values with spin–orbit coupling rest on a further run, with no atom moved. All the others leave it out. In our tests on six compounds, our DFT code and VASP differed by 0.01 eV per atom on average in the coupling's effect on the formation energy.", "The hull is built from a list of measured and predicted phases of these elements, in the same method. Most of those were relaxed by a learned potential and then loosely by DFT, which in a few left the potential's cell as it was.", "A label such as I1 counts that element's sites, in the structure's order.", "The formation energy is relative to bcc Rb, fcc Ca and solid I₂.", "Our list of phases has no other structure of this formula, so none was compared.", "The gap of a halide in r²SCAN+rVV10 is typically 25 to 35% too narrow, by our tests.", "With spin–orbit coupling a gap in r²SCAN+rVV10 is usually too narrow, so it needn't be nearer the real one than the gap without."], "structure": {"cell": {"a": 10.614, "c": 21.148}, "sites": [["Rb", "18f", 0.0157, 0.4044, 0.9207], ["Ca", "3a", 0, 0, 0], ["I", "6c", 0, 0, 0.3425], ["I", "18f", 0.008, 0.2475, 0.0849]], "relaxed_in": "r²SCAN+rVV10", "before_relaxation": {"source": "a calculated one from the Alexandria database", "space_group": "R-3", "cell": {"a": 10.873, "c": 21.725}, "sites": [["Rb", "18f", 0.02, 0.4037, 0.9206], ["Ca", "3a", 0, 0, 0], ["I", "6c", 0, 0, 0.3432], ["I", "18f", 0.011, 0.2452, 0.084]]}}, "values": {"formation_energy_eV_per_atom": -1.728, "energy_above_hull_meV_per_atom": 24, "cohesive_energy_eV_per_atom": 2.98, "band_gap_eV": 4.23, "gap_is_direct": false, "least_direct_gap_eV": 4.25, "density_g_per_cm3": 3.79, "volume_Å3_per_atom": 45.85, "magnetic_order": "none", "formation_energy_with_spin_orbit_eV_per_atom": -1.713, "band_gap_with_spin_orbit_eV": 3.94, "least_direct_gap_with_spin_orbit_eV": 3.94, "dimensions_of_bonding": 3, "is_polar": false, "nearest_neighbours_Å": {"Ca–I": 3.15, "Rb–I": 3.64}, "neighbours": {"Rb": "7 I at 3.64 to 3.83 Å", "Ca": "6 I at 3.15 Å [CaI₆ octahedron]", "I1": "6 Rb (3 at 3.64 and 3 at 3.70 Å)", "I2": "1 Ca at 3.15 Å and 5 Rb at 3.64 to 3.83 Å"}, "lowest_mixture_of_other_formulas": [{"formula": "Rb4CaI6", "space_group": "R-3c", "share_of_atoms": 0.733, "formation_energy_eV_per_atom": -1.766, "structure_is_from": "Alexandria"}, {"formula": "RbI", "space_group": "Fm-3m", "share_of_atoms": 0.267, "formation_energy_eV_per_atom": -1.71, "structure_is_from": "the Materials Project"}], "energy_above_that_mixture_meV_per_atom": 24}, "notes_on_the_results": {"notes": ["The relaxed crystal is itself among the listed phases, one from Alexandria.", "No moments survive from a start with parallel spins.", "The band gap is indirect, from a point near k = (0.33, −0.25, 0.33) to Γ. At their nearest, the two edges' k-points lie 0.23 Å⁻¹ apart. The least direct gap lies at Γ. Here k is in the reciprocal axes of the conventional cell."], "on_the_method": {"known_error": "On compounds with a large volume per atom in our tests, it missed measured formation enthalpies by 0.06 eV per atom and volumes by 1.7% on average. Its competing phases and elements may have used any of our builds. Put on one zero, their energies agreed within 0.13 meV per atom in nine of ten, but about one magnetic run in fifty ended in another state."}}, "run_times": {"relaxation_and_ground_state": ["The learned potential PET-MAD, first guess at the structure, which DFT may not use (15 atoms): 20 s on 4 vCPUs (Intel Xeon).", "Our DFT code, r²SCAN+rVV10 single point (15 atoms, 3×3×3 k-mesh, spin-polarised): 14 s on 16 vCPUs (Intel Xeon).", "Our DFT code, r²SCAN+rVV10 single point (15 atoms, 16 k-points): 19 s on 4 vCPUs (Intel Xeon).", "Our DFT code, r²SCAN+rVV10 relaxation, 2 runs (15 atoms): 6 s (3×3×3 k-mesh, 5 steps) and 9 s (4×4×4 k-mesh, 2 steps) on 16 vCPUs (AMD EPYC).", "Our DFT code, r²SCAN+rVV10 single point with band energies, 2 runs (15 atoms, 3×3×3 k-mesh): 6 s (bands at 18 k-points) and 12 s (bands at 29 k-points) on 16 vCPUs (AMD EPYC).", "Our DFT code, r²SCAN+rVV10+SOC single point with band energies, 2 runs (15 atoms, 16 k-points): 12 s (with a search for the band edges over many further k-points) and 22 s (bands at 9 k-points) on 16 vCPUs.", "Together these used 24 vCPU-minutes."]}}